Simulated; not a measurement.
{"formula": "HgPbP14", "space_group": "Pnma", "property": "electric field gradients and quadrupole couplings", "method": {"name": "r²SCAN", "program": "dft", "known_error": "These runs use's own PAW data, which differ from the ground state's."}, "notes": ["The gradients are for atoms at rest. Vzz is the tensor's principal value of largest size. A coupling is the size of eQVzz/h, for the isotope's tabulated quadrupole moment Q (Stone, IAEA, INDC(NDS)-0833, 2021). A site's number counts its element's sites in the structure's order.", "Spin–orbit coupling is left out, which can move the gradients at and beside Hg and Pb. In our tests it moved some heavy elements' by next to nothing, and Bi's in Bi₂Se₃ by over half.", "We haven't compared a gradient at Hg and Pb with measurement, so the known error doesn't cover it."], "caution": "Some of these results are doubtful; see the notes after them.", "structure": {"cell": {"a": 13.229, "b": 9.874, "c": 11.041}, "sites": [["Hg", "4c", 0.1851, 0.25, -0.0004], ["Pb", "4c", 0.3256, 0.25, 0.5917], ["P", "4c", 0.0279, 0.25, 0.8395], ["P", "4c", 0.0887, 0.25, 0.3936], ["P", "4c", 0.3276, 0.25, 0.8464], ["P", "4c", 0.4502, 0.25, 0.2233], ["P", "8d", 0.0249, 0.5766, 0.8472], ["P", "8d", 0.0799, 0.5784, 0.4107], ["P", "8d", 0.0598, 0.0831, 0.7128], ["P", "8d", 0.1387, 0.0484, 0.1357], ["P", "8d", 0.1788, 0.0771, 0.326]], "relaxed_in": "r²SCAN", "starting_structure": "a measured one from the Crystallography Open Database"}, "values": {"sites": {"Hg": {"Vzz_1e21_V_per_m2": 22.1, "asymmetry": 0.79, "Vzz_axis": "towards a neighbouring P", "isotope": "201Hg", "quadrupole_coupling_size_MHz": 207, "highest_NQR_line_MHz": 114}, "Pb": {"Vzz_1e21_V_per_m2": -36.5, "asymmetry": 0.13}, "P1": {"Vzz_1e21_V_per_m2": -7.36, "asymmetry": 0.61}, "P2": {"Vzz_1e21_V_per_m2": -9.7, "asymmetry": 0.31}, "P3": {"Vzz_1e21_V_per_m2": -5.33, "asymmetry": 0.68}, "P4": {"Vzz_1e21_V_per_m2": -9.94, "asymmetry": 0.27}, "P5": {"Vzz_1e21_V_per_m2": -10.1, "asymmetry": 0.14}, "P6": {"Vzz_1e21_V_per_m2": -8.93, "asymmetry": 0.19}, "P7": {"Vzz_1e21_V_per_m2": -9.07, "asymmetry": 0.2}, "P8": {"Vzz_1e21_V_per_m2": 8.19, "asymmetry": 0.82}, "P9": {"Vzz_1e21_V_per_m2": -10.1, "asymmetry": 0.14}}}, "ground_state": {"method": "r²SCAN", "program": "dft", "energy_above_hull_meV_per_atom": 0, "magnetic_order": "none"}, "notes_on_the_results": {"notes": ["Where the asymmetry is near 1, Vzz's sign and axis say little.", "The remaining notes are on the crystal's structure and ground state.", "The crystal's relaxation moved far from the starting structure.", "Its volume ends 6% larger than in the measured structure from which it began, which is beyond the usual error.", "Spin–orbit coupling narrows the gap in r²SCAN little, if at all. In our tests on such compounds of Pb, Bi or Po, that gap was typically 20 to 30% narrower than HSE06's, which may itself be too wide."]}, "run_times": {"this_property": ["r²SCAN single point with electric field gradients (64 atoms, 36 k-points): 88 s on 4 vCPUs (Intel Xeon)."]}}